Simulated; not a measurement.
{"formula": "Ce2Ti2SiO9", "space_group": "C2/m", "property": "a calculation that gave no result", "of": {"calculation": "a slab", "settings": {"faces": 3, "most_electrons": 3000, "hybrid_electrons": 1200, "states": true, "thickness": 12, "hybrid": true}, "face": "(1 1 -2)"}, "method": {"name": "a slab, for the crystal as relaxed in r²SCAN+U (U = 1 eV on Ce and 1.4 eV on Ti)", "program": "dft"}, "notes": ["The remaining notes are on the crystal's structure and ground state.", "In our tests on UO₂, CeO₂ and CeF₃, the gap in r²SCAN+U was about 1 to 3 eV too narrow (against the measured gaps in Chen and Kaltsoyannis, J. Phys. Chem. C 126, 11426, 2022; Lukens et al., Chemical Science, 2023; and Itoh et al., Journal of Luminescence, 2009).", "r²SCAN+U can choose the wrong magnetic order, or give one to a crystal that really has none."], "caution": "The crystal's structure or ground state is in some doubt; see the notes after the results.", "structure": {"cell": {"a": 16.933, "b": 5.741, "c": 7.61, "beta": 111.17}, "sites": [["Ce", "4i", 0.1045, 0, 0.6929], ["Ce", "4i", 0.2102, 0, 0.3031], ["Ti", "4g", 0, 0.2422, 0], ["Ti", "4i", 0.4172, 0, 0.549], ["Si", "4i", 0.3371, 0, 0.0205], ["O", "4h", 0, 0.2759, 0.5], ["O", "4i", 0.0236, 0, 0.1796], ["O", "4i", 0.2427, 0, 0.8722], ["O", "4i", 0.3466, 0, 0.2391], ["O", "4i", 0.473, 0, 0.8137], ["O", "8j", 0.1183, 0.2576, 0.0154], ["O", "8j", 0.1614, 0.2586, 0.4816]], "relaxed_in": "r²SCAN+U (U = 1 eV on Ce and 1.4 eV on Ti)", "starting_structure": "a calculated one from the Materials Project"}, "ground_state": {"method": "r²SCAN+U", "program": "dft", "energy_above_hull_meV_per_atom": 1, "magnetic_order": "antiferromagnetic", "kind_of_order_is_decided_in_this_method": false}, "notes_on_the_results": {"notes": ["The slab of (1 1 -2) gave no values. A run needed more time or memory than it was given.", "The remaining notes are on the crystal's structure and ground state.", "The magnetic order is undecided, since the lowest states are too close to rank with confidence."]}, "run_times": {"this_calculation": ["The learned potential PET-OMat, first guess at the structure, which DFT may not use (28 atoms): 11 s on 4 vCPUs (AMD EPYC).", "The learned potential PET-OMat, screening and relaxations of candidate slabs, 5 runs: from 11 s (at most 96 atoms) to 14 min (at most 96 atoms, 11 faces) on 16 vCPUs, summing to 32 min.", "r²SCAN+U relaxation in a fixed cell, with its SCF unconverged, 4 runs (112 atoms, 6 k-points, spin-polarised, cell with vacuum): 42 min to 2.1 h each on 32 vCPUs (Intel Xeon), summing to 5.0 h.", "r²SCAN+U relaxation in a fixed cell, with its SCF unconverged, 2 runs (spin-polarised): 23 min (56 atoms, 12 k-points, cell with vacuum) and 31 min (28 atoms, 100 k-points, 6 steps) on 16 vCPUs.", "r²SCAN+U relaxation in a fixed cell, out of memory, 2 runs (112 atoms, 6 k-points, spin-polarised, cell with vacuum): 2 to 3 s each on 32 vCPUs (Intel Xeon).", "r²SCAN+U relaxation in a fixed cell, 2 runs (spin-polarised): 68 min (56 atoms, 12 k-points, cell with vacuum, 10 steps) and 2.1 h (28 atoms, 100 k-points, 14 steps) on 32 vCPUs.", "r²SCAN+U single point, 2 runs (spin-polarised): 3.1 min (28 atoms, 100 k-points) and 20 min (56 atoms, 20 k-points, cell with vacuum) on 16 vCPUs (Intel Xeon).", "r²SCAN+U single point, with its SCF unconverged (56 atoms, 20 k-points, spin-polarised, cell with vacuum): 63 min on 16 vCPUs (Intel Xeon).", "r²SCAN+U single point, with its SCF unconverged (56 atoms, 20 k-points, spin-polarised, cell with vacuum): 7.8 h on 32 vCPUs (Intel Xeon).", "r²SCAN+U single point with band energies, 2 runs (28 atoms, bands at 1 k-point, spin-polarised): 51 s (30 k-points) and 88 s (60 k-points) on 16 vCPUs (AMD EPYC).", "HSE06 single point with band energies, with its SCF unconverged, 2 runs (28 atoms, 30 k-points, bands at 3 k-points, spin-polarised): 4.7 to 5.4 min each on 16 vCPUs (Intel Xeon).", "PBEsol+U single point, 2 runs (28 atoms, 9 k-points, spin-polarised): 38 s to 4.0 min each on 4 vCPUs (AMD EPYC).", "PBEsol+U search for the lowest filling of the orbitals (28 atoms, 9 k-points, spin-polarised, light settings): 1.9 min on 4 vCPUs (AMD EPYC).", "HSE06 single point with band energies (28 atoms, 30 k-points, bands at 3 k-points, spin-polarised): 16 min on 16 vCPUs (Intel Xeon).", "Together these used 568 vCPU-hours."]}}